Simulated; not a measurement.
{"series": "A radical breaks one of a surface atom's bonds (the surface: Si₀.₅Ge₀.₅(100)-(2×1), with one Cl on each dimer atom; the site: 3; the bond: to *Ge (a back bond); the atom's end groups: Cl₂; the atom's bonds to the solid: 2; the atom that the radical attacks: the reacting one; the earlier steps: 1 × Cl₂)", "what_changes": "the etchant", "about": "These values are gathered from the members' own records, and the series may have further members that aren't given here. A pair of members is compared in the methods that have both. The methods disagree on it if two put it in opposite orders, each by more than any stated margin, and it's otherwise too close to tell if one is within that margin. Signs are counted likewise. A percentage is null where the mean size is within the margin. Agreement between methods doesn't show that they're right.", "quantities": [{"quantity": "the reaction energy, in eV", "methods_and_checks": ["Plane-wave PAW DFT on slabs in the DFT code, with no zero-point terms. A learned potential proposed the structures, r²SCAN+rVV10 converged them, and any other method is a single point on those. For five abstractions of H from silanes and germane by H or Br atoms in the gas, whose measured activation energies are 0.03 to 0.22 eV, r²SCAN+rVV10 and HSE06-D3(BJ) gave no barrier, and CCSD(T) on r²SCAN+rVV10's paths was 67% too low, so all missed our mark. The highest step of one atom's removal didn't predict the measured activation energies of eight whole etches of Si and SiO₂, and missed our mark. Three of those, all by halogens or their atoms, had a stage for which no path to a stable product was found, and the other five were off by 0.8 eV on average (about 80%). RPBE has no dispersion term, so can put a state that dispersion binds, as it does a large adsorbed molecule, far too high. The methods' agreement is therefore also counted without it. A value “on a cluster” is a hybrid's on the slab, corrected to the named method on a cluster that is cut from it, and so isn't independent of that hybrid's."], "members": [{"member": "Cl", "note": "Its own record lists a doubt. Its layer is crowded, and the value includes that strain or its relief.", "r²SCAN+rVV10": -2.39, "CCSD(T) on a cluster": -2.19, "HSE06-D3(BJ)": -2.33, "rev-vdW-DF2": -2.28, "RPBE": -1.78, "ωB97M-V on a cluster": -2.39}, {"member": "H", "note": "Its own record lists a doubt. Its layer is crowded, and the value includes that strain or its relief.", "r²SCAN+rVV10": -2.24, "CCSD(T) on a cluster": -2.18, "HSE06-D3(BJ)": -2.14, "rev-vdW-DF2": -2.21, "RPBE": -2.14, "ωB97M-V on a cluster": -2.26}], "agreement": {"margin": 0.03, "all methods but CCSD(T) on a cluster and RPBE and ωB97M-V on a cluster": {"on_each_member's_sign": {"agree": 2, "disagree": 0}, "on_each_pair's_order": {"agree": 1, "disagree": 0}}, "all methods": {"on_each_member's_sign": {"agree": 2, "disagree": 0}, "on_each_pair's_order": {"agree": 0, "disagree": 1}}, "HSE06-D3(BJ) against r²SCAN+rVV10": {"on_each_member's_sign": {"agree": 2, "disagree": 0}, "on_each_pair's_order": {"agree": 1, "disagree": 0}, "mean_difference": 0.08, "mean_absolute_difference_as_percent_of_the_mean_size": 3.5, "mean_absolute_difference_in_changes_between_members_as_percent_of_their_mean_size": 26.7}, "rev-vdW-DF2 against r²SCAN+rVV10": {"on_each_member's_sign": {"agree": 2, "disagree": 0}, "on_each_pair's_order": {"agree": 1, "disagree": 0}, "mean_difference": 0.07, "mean_absolute_difference_as_percent_of_the_mean_size": 3.0, "mean_absolute_difference_in_changes_between_members_as_percent_of_their_mean_size": 53.3}, "CCSD(T) on a cluster against r²SCAN+rVV10": {"on_each_member's_sign": {"agree": 2, "disagree": 0}, "on_each_pair's_order": {"agree": 0, "disagree": 0, "too_close_to_tell": 1}, "mean_difference": 0.13, "mean_absolute_difference_as_percent_of_the_mean_size": 5.6, "mean_absolute_difference_in_changes_between_members_as_percent_of_their_mean_size": 93.3}, "RPBE against r²SCAN+rVV10": {"on_each_member's_sign": {"agree": 2, "disagree": 0}, "on_each_pair's_order": {"agree": 0, "disagree": 1}, "mean_difference": 0.355, "mean_absolute_difference_as_percent_of_the_mean_size": 15.3, "mean_absolute_difference_in_changes_between_members_as_percent_of_their_mean_size": 340.0}, "ωB97M-V on a cluster against r²SCAN+rVV10": {"on_each_member's_sign": {"agree": 2, "disagree": 0}, "on_each_pair's_order": {"agree": 1, "disagree": 0}, "mean_difference": -0.01, "mean_absolute_difference_as_percent_of_the_mean_size": 0.4, "mean_absolute_difference_in_changes_between_members_as_percent_of_their_mean_size": 13.3}}}]}